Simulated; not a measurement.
{"material": "amorphous Ta₆₉Si₃₁ oxide", "family": "amorphous high-κ oxides", "design": {"base": "Ta", "second": "Si", "second_percent": 31, "third": null, "third_percent": 0, "fourth": null, "fourth_percent": 0, "nitrogen": 0}, "nominal_atomic_percent": {"O": 70.1, "Si": 9.27, "Ta": 20.63}, "method": "One cell of this glass, which learned potentials quenched from the melt and DFT then relaxed. One cell's values scatter about the glass's. Springs kept the hot anions from pairing. So fast a quench leaves more disorder than a real glass has, and the composition may really crystallise or unmix. VASP then calculated the cells in r²SCAN+rVV10 at one k-point, without spin. A cell counts as relaxed if no force is over 0.15 eV/Å. A learned potential proposes how the ions follow a strain or a field, and directions in which it slides are pinned. That can leave one cell's modulus a fifth too high. The moduli are Voigt's averages, an upper bound. Neighbours are counted within 1.32 times the cation's usual distance to its three nearest anions, and their means are over the cations. The mean bond length averages each kind of bond's median. The formation energy is from the elements' crystals and molecules, whose runs had their own cutoff and k-meshes, with no correction. The electrons' responses are plain r²SCAN's. The spectrum is of independent electrons on a finer mesh, with the empty bands raised by HSE06's shift. Tauc's line is fitted where α is 30,000 to 200,000 per cm, and no gap is given where it ends well below the cells' lowest transitions. The index is at 633 nm, from ε∞ in a finite field, with that spectrum's dispersion.", "check_against_measurements": {"summary": "Against measurements on dense films and bulk glasses of oxides and oxynitrides, this method's mean error, and its root-mean-square error in a change, were: density 1% low and 5% (45 cases); Young's modulus 18% low and 21% (29 cases); index 1% high and 3% (34 cases); dielectric constant κ 3% low and 37% (76 cases); Tauc gap 13% low and 23% (31 cases, and 1 with no value). Over amorphous materials of all sorts, they were 1% high and 2% for 50 bond lengths, and 1% high and 13% for 53 coordination numbers. No formation energy or thermal conductivity was compared.", "properties": {"density": {"bar": "met", "least_change_taken_as_resolved": "12%"}, "Young's modulus": {"bar": "missed, with an error in a change of 21% (23% among films), against a bar of 11% and 64% for predicting no change", "least_change_taken_as_resolved": "26%"}, "refractive index": {"bar": "missed, with an error in a change of 4.1% among films, against a bar of 3.5% and 19% for predicting no change", "least_change_taken_as_resolved": "7%"}, "dielectric constant κ": {"bar": "missed, with an error in a change of 37% (45% among films), against a bar of 15% and 90% for predicting no change", "least_change_taken_as_resolved": "57%"}, "Tauc gap": {"bar": "missed, with an error in a change of 23%, against a bar of 9% and 39% for predicting no change", "least_change_taken_as_resolved": "26%"}, "mean bond length": {"bar": "missed, with an error in a change of 2.7% among films, against a bar of 2% and 22% for predicting no change", "least_change_taken_as_resolved": "4%"}, "mean coordination number": {"bar": "missed, with an error in a change of 13% (15% among films), against a bar of 10% and 69% for predicting no change", "least_change_taken_as_resolved": "17%"}}}, "atoms_in_the_cell": {"O": 68, "Si": 9, "Ta": 20}, "density_g_per_cm3": 5.75, "youngs_modulus_gpa": 82.869, "mean_coordination": 5.0, "mean_bond_length_angstrom": 1.86, "formation_energy_ev_per_atom": -2.992, "static_dielectric_constant": 12.026, "refractive_index": 1.879, "tauc_gap_ev": 4.917, "bulk_modulus_gpa": 54.655, "shear_modulus_gpa": 33.219, "electronic_dielectric_constant": 3.41, "hse06_gap_between_levels_at_gamma_ev": 4.802, "failures": [], "structure_from_the_learned_potential": {"cubic_cell_side_angstrom": 11.286, "positions_angstrom": {"O": [[9.02, 4.227, 3.941], [9.64, 6.258, 2.059], [6.678, 3.525, 6.802], [1.108, 8.983, 5.524], [7.484, 4.731, 1.739], [7.367, 1.491, 8.624], [0.01, 3.903, 2.083], [1.728, 10.755, 3.434], [10.757, 3.545, 10.806], [3.188, 1.714, 7.885], [10.721, 9.443, 3.313], [2.593, 0.587, 5.685], [1.436, 6.827, 7.211], [5.44, 10.872, 7.289], [9.229, 4.476, 6.91], [0.157, 5.242, 5.312], [1.927, 3.108, 5.931], [4.85, 6.42, 2.293], [7.153, 7.171, 1.249], [4.474, 3.513, 9.609], [1.239, 9.083, 9.304], [0.342, 6.032, 0.093], [4.248, 3.52, 2.516], [4.234, 10.241, 4.474], [8.056, 10.343, 7.595], [7.972, 10.5, 10.074], [2.989, 9.005, 2.013], [10.652, 9.1, 7.37], [4.417, 2.628, 5.755], [3.631, 1.238, 3.425], [8.853, 1.894, 6.306], [2.175, 5.32, 2.028], [3.28, 9.82, 10.853], [8.544, 1.439, 3.543], [7.367, 10.148, 4.725], [9.914, 10.796, 5.438], [8.234, 6.81, 8.367], [9.054, 2.694, 1.382], [5.176, 8.511, 0.685], [3.588, 7.32, 9.151], [11.222, 1.453, 0.638], [5.037, 0.667, 9.774], [3.2, 9.151, 7.342], [6.448, 1.069, 5.481], [5.803, 9.172, 9.169], [3.465, 1.954, 0.391], [5.157, 6.013, 10.951], [0.825, 9.856, 0.536], [5.61, 8.379, 6.231], [10.591, 5.985, 9.099], [1.6, 2.759, 9.775], [10.596, 11.143, 9.467], [7.76, 4.251, 8.92], [6.389, 2.069, 1.799], [3.344, 5.022, 7.589], [6.469, 3.329, 4.197], [2.382, 5.247, 10.142], [7.629, 6.001, 5.73], [8.721, 5.952, 10.916], [9.586, 8.299, 9.907], [0.875, 7.473, 2.615], [3.044, 5.41, 4.793], [4.696, 11.023, 1.47], [5.584, 6.295, 8.029], [9.768, 7.363, 5.107], [1.773, 0.352, 9.965], [10.177, 2.275, 8.755], [0.799, 4.378, 7.919]], "Si": [[5.577, 6.975, 0.916], [4.074, 9.613, 0.968], [3.035, 2.012, 6.318], [9.271, 6.731, 9.619], [10.574, 2.914, 1.051], [6.008, 2.664, 5.59], [8.282, 6.032, 1.183], [1.748, 10.069, 10.461], [3.001, 0.005, 4.244]], "Ta": [[1.831, 4.961, 6.36], [9.52, 5.387, 5.275], [10.564, 9.051, 5.152], [7.237, 5.465, 7.46], [3.583, 1.896, 9.725], [8.549, 2.806, 7.971], [4.57, 1.637, 1.847], [0.248, 5.836, 1.85], [9.396, 9.862, 8.861], [4.763, 8.232, 8.018], [1.367, 8.596, 7.442], [0.143, 1.544, 10.038], [6.567, 11.064, 8.939], [3.66, 5.166, 3.028], [7.746, 3.139, 2.734], [1.112, 9.327, 2.323], [8.381, 0.548, 5.104], [0.617, 4.737, 9.718], [4.078, 5.446, 9.36], [5.728, 10.135, 5.612]]}}, "structure_relaxed_by_dft": {"cubic_cell_side_angstrom": 11.272, "positions_angstrom": {"O": [[8.975, 4.17, 3.939], [9.618, 6.197, 2.088], [6.649, 3.515, 6.83], [1.07, 8.956, 5.481], [7.46, 4.684, 1.727], [7.381, 1.454, 8.617], [0.045, 3.848, 2.127], [1.709, 10.708, 3.434], [10.761, 3.516, 10.825], [3.129, 1.702, 7.88], [10.668, 9.441, 3.288], [2.564, 0.562, 5.675], [1.436, 6.813, 7.144], [5.374, 10.59, 7.356], [9.202, 4.506, 6.906], [0.139, 5.227, 5.258], [1.9, 3.097, 5.894], [4.851, 6.46, 2.278], [7.165, 7.15, 1.242], [4.476, 3.569, 9.553], [1.237, 9.086, 9.266], [0.329, 5.973, 0.134], [4.286, 3.554, 2.533], [4.255, 10.281, 4.413], [8.048, 10.318, 7.613], [8.001, 10.489, 10.101], [2.963, 8.974, 1.988], [10.62, 9.091, 7.359], [4.398, 2.577, 5.777], [3.541, 1.291, 3.405], [8.823, 1.95, 6.283], [2.185, 5.307, 2.028], [3.286, 9.788, 10.813], [8.495, 1.384, 3.549], [7.404, 10.103, 4.749], [9.952, 10.833, 5.464], [8.233, 6.813, 8.362], [9.068, 2.65, 1.411], [5.215, 8.566, 0.725], [3.597, 7.4, 9.033], [11.253, 1.423, 0.657], [5.046, 0.689, 9.734], [3.164, 9.2, 7.256], [6.425, 0.989, 5.624], [5.873, 9.108, 9.263], [3.451, 2.023, 0.372], [5.139, 6.088, 10.907], [0.822, 9.838, 0.51], [5.586, 8.319, 6.137], [10.603, 5.992, 9.087], [1.623, 2.794, 9.788], [10.61, 11.135, 9.461], [7.747, 4.262, 8.925], [6.369, 2.035, 1.779], [3.346, 5.03, 7.544], [6.461, 3.211, 4.224], [2.38, 5.336, 10.055], [7.588, 5.982, 5.688], [8.729, 5.919, 10.908], [9.595, 8.283, 9.932], [0.856, 7.449, 2.638], [3.045, 5.436, 4.794], [4.618, 11.05, 1.467], [5.591, 6.341, 7.998], [9.728, 7.354, 5.109], [1.792, 0.37, 9.961], [10.175, 2.303, 8.756], [0.818, 4.376, 7.903]], "Si": [[5.583, 7.014, 0.906], [4.053, 9.618, 0.966], [2.988, 1.994, 6.309], [9.27, 6.715, 9.618], [10.591, 2.874, 1.083], [5.988, 2.61, 5.64], [8.272, 5.988, 1.186], [1.751, 10.062, 10.431], [2.976, 0.022, 4.216]], "Ta": [[1.821, 4.959, 6.332], [9.488, 5.372, 5.246], [10.516, 9.053, 5.126], [7.231, 5.469, 7.438], [3.599, 1.945, 9.697], [8.521, 2.803, 7.989], [4.528, 1.682, 1.844], [0.251, 5.784, 1.898], [9.426, 9.832, 8.863], [4.798, 8.373, 7.954], [1.37, 8.585, 7.402], [0.166, 1.555, 10.037], [6.584, 10.991, 8.98], [3.677, 5.202, 3.034], [7.724, 3.087, 2.731], [1.09, 9.296, 2.302], [8.383, 0.541, 5.142], [0.633, 4.738, 9.715], [4.099, 5.53, 9.28], [5.73, 10.101, 5.567]]}}, "run_times": ["melt and quench on the learned potential PET-MAD-S 1.6 (with VASP's single points, to correct its pressure), 6 runs (97 atoms): 3,244 to 5,644 s each on 4 vCPUs (Intel Xeon).", "r²SCAN+rVV10 relaxation in VASP, 6 runs (97 atoms): 358 to 1,249 s each on 16 vCPUs (AMD EPYC, Intel Xeon).", "r²SCAN response to a field in VASP, 4 runs (97 atoms): 1,051 to 2,048 s each on 16 vCPUs (AMD EPYC, Intel Xeon).", "r²SCAN+rVV10 force constants in VASP, 4 runs (97 atoms): 510 to 907 s each on 16 vCPUs (AMD EPYC, Intel Xeon).", "r²SCAN+rVV10 elastic constants in VASP, 6 runs (97 atoms): 760 to 1,517 s each on 16 vCPUs (AMD EPYC, Intel Xeon).", "HSE06 levels in VASP, 4 runs (97 atoms): 183 to 282 s each on 16 vCPUs (AMD EPYC, Intel Xeon).", "r²SCAN optical spectrum in VASP, 4 runs (97 atoms): 427 to 927 s each on 16 vCPUs (AMD EPYC, Intel Xeon).", "r²SCAN response to a field in VASP (again, by damped steps, as the Born charges had missed their sum rule), 2 runs (97 atoms): 2,584 to 3,158 s each on 16 vCPUs (AMD EPYC)."]}